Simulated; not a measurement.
{"formula": "Y2Mo4O15", "space_group": "P2_1/c", "property": "Seebeck coefficient against doping and temperature", "of": {"carriers": "electrons"}, "method": {"name": "Boltzmann equation at a constant relaxation time, on HSE06's bands with spin–orbit coupling, as our own script fitted them to its levels and r²SCAN's", "program": "The DFT code and BoltzTraP2 26.3.1", "known_error": "In our only tests with gaps over 1 eV in r²SCAN, on three oxides and TiCoSb, whose gaps reach 2.2 eV, it fell short of all 14 measured coefficients, typically by a third. Our checks add no k-points between the lines that a note describes, so a value can occasionally be off by several times what they show, above all where many bands cross near an edge, as in a supercell."}, "notes": ["Each mass is that of one parabolic band with as many electrons and the same conductivity or Seebeck coefficient.", "The values without an axis are for grains of all orientations side by side. In so low a symmetry the axes are the conductivity's principal ones, which are found anew at each doping and temperature.", "While one sign of carrier conducts, the coefficient depends on how the relaxation time changes with energy, and not on its length. The second set of values has scattering in proportion to the density of states, which in doped crystals missed measurements by more, nearly always falling short, and sometimes had the wrong sign.", "The highest power factor is sought among the dopings of 10¹⁷ to 10²¹ per cm³ that give the coefficient the carriers' own sign, and leave the Fermi level within 0.5 eV of the gap.", "Doping only moves the Fermi level in the static crystal's bands, which is crude at 10²¹ per cm³. Phonon drag and polarons are left out, and whether the crystal can be so doped or so heated isn't calculated.", "The remaining notes are on the crystal's structure and ground state.", "In a wide-gap oxide of Ti, V, Nb, Ta, Mo or W, the gap in r²SCAN is typically 0 to 15% below the measured edge of absorption, by our tests."], "values": {"net_doping_per_cm3": [1e+18, 1e+19, 1e+20, 1e+21], "seebeck_coefficient_microvolt_per_K": {"300 K": [-619, -422, -230, -57], "600 K": [-702, -504, -306, -113], "900 K": [-744, -546, -348, -151]}, "seebeck_coefficient_with_scattering_by_density_of_states_microvolt_per_K": {"300 K": [-547, -349, -156, 13], "600 K": [-646, -447, -250, -56], "900 K": [-696, -498, -300, -103]}, "seebeck_coefficient_by_axis_microvolt_per_K": {"best conducting": {"300 K": [-621, -424, -232, -59], "600 K": [-700, -501, -303, -106], "900 K": [-736, -538, -339, -140]}, "second": {"300 K": [-627, -430, -238, -61], "600 K": [-704, -506, -308, -111], "900 K": [-741, -543, -344, -145]}, "third": {"300 K": [-597, -399, -205, -39], "600 K": [-706, -508, -312, -139], "900 K": [-773, -574, -377, -193]}}, "conductivity_over_relaxation_time_1e18_per_ohm_m_s": {"300 K": [0.0068, 0.068, 0.62, 3.4], "600 K": [0.0028, 0.028, 0.27, 1.9], "900 K": [0.0017, 0.017, 0.16, 1.3]}, "conductivity_over_relaxation_time_by_axis_1e18_per_ohm_m_s": {"best conducting": {"300 K": [0.0091, 0.091, 0.83, 4.6], "600 K": [0.0038, 0.038, 0.37, 2.5], "900 K": [0.0022, 0.022, 0.21, 1.7]}, "second": {"300 K": [0.0078, 0.077, 0.72, 4.2], "600 K": [0.0034, 0.034, 0.32, 2.3], "900 K": [0.002, 0.02, 0.19, 1.5]}, "third": {"300 K": [0.0036, 0.035, 0.31, 1.3], "600 K": [0.0013, 0.013, 0.13, 0.85], "900 K": [0.00085, 0.0085, 0.083, 0.69]}}, "fermi_level_above_the_conduction_band_bottom_eV": {"300 K": [-0.13, -0.07, 0.0, 0.08], "600 K": [-0.33, -0.22, -0.1, 0.04], "900 K": [-0.56, -0.38, -0.2, -0.01]}, "conductivity_mass_in_electron_masses": {"300 K": [4.1, 4.2, 4.5, 8.4], "600 K": [9.9, 10, 10, 15], "900 K": [17, 17, 17, 22]}, "seebeck_mass_in_electron_masses": {"300 K": [2.7, 2.7, 2.7, 1.9], "600 K": [2.5, 2.5, 2.5, 2.1], "900 K": [2.3, 2.3, 2.3, 2.1]}, "highest_power_factor_over_relaxation_time_1e10_W_per_m_K2_s": {"300 K": 3.5, "600 K": 3.4, "900 K": 3.3}, "doping_at_that_power_factor_per_cm3": {"300 K": 2e+20, "600 K": 4e+20, "900 K": 6e+20}, "seebeck_coefficient_at_that_power_factor_microvolt_per_K": {"300 K": -182, "600 K": -199, "900 K": -197}, "gap_of_these_bands_eV": 4.8}, "structure": {"cell": {"a": 6.818, "b": 9.605, "c": 10.587, "beta": 105.27}, "sites": [["Y", "4e", 0.2892, 0.0231, 0.7246], ["Mo", "4e", 0.1196, 0.0962, 0.1551], ["Mo", "4e", 0.4195, 0.7435, 0.9893], ["O", "2a", 0, 0, 0], ["O", "4e", 0.0523, 0.0292, 0.2914], ["O", "4e", 0.1108, 0.2227, 0.6461], ["O", "4e", 0.2557, 0.6352, 0.3843], ["O", "4e", 0.2814, 0.6529, 0.0821], ["O", "4e", 0.3767, 0.0567, 0.1812], ["O", "4e", 0.3802, 0.168, 0.9006], ["O", "4e", 0.4791, 0.1266, 0.6039]], "relaxed_in": "r²SCAN", "starting_structure": "a measured one from the Crystallography Open Database"}, "ground_state": {"method": "r²SCAN", "program": "dft", "energy_above_hull_meV_per_atom": 0, "magnetic_order": "none"}, "notes_on_the_results": {"notes": ["The bands are r²SCAN's, corrected by a fit to HSE06's own levels at 32 k-points. Near the edges the fit misses a point that is left out of it by about 2 meV, on average.", "The bands have a gap of 4.80 eV, against a gap of 3.76 eV in r²SCAN with spin–orbit coupling.", "Within 0.3 eV of their bottom, the conduction bands have minima at Γ (one valley), at the zone-boundary point k = (0.5, 0.5, −0.5) (one valley, 0.13 eV higher), at the zone-boundary point k = (0.5, 0.5, 0) (one valley, 0.22 eV higher), at the zone-boundary point k = (0.5, 0.5, 0) (one valley, 0.24 eV higher) and further off at other points. Here k is in the reciprocal axes of the conventional cell. Valleys with a barrier of under 15 meV between them count as one. Where two bands cross, the interpolation can make the crossing look like a valley.", "The sums count the calculated bands' states within 1.2 eV of the band edges, with BoltzTraP2's limit on the Fermi function's argument (fd._FD_XMAX) set to 60. For the second set, our script finds the mean squared velocity at each energy in bins of 0.005 meV, on up to eight randomly shifted k-meshes.", "BoltzTraP2 interpolated the bands from 117 k-points that symmetry leaves distinct, and misses further points near the edges by about 5 meV. The crystal's lattice planes lie up to 10.2 Å apart, so each k-point near a band edge was put on a line of 12 across the zone, at right angles to those planes. As a check, the sums were repeated with lines of half as many, and with a Fourier series that is smoother from one line to the next, each time with other random shifts. That changes the given tables of Seebeck coefficients and conductivities by 4% or less, with a coefficient's size taken as at least 86 μV/K and at most 500."]}, "run_times": {"this_property": ["r²SCAN+SOC single point with band energies, 3 runs (42 atoms, 20 k-points): from 30 s (bands at 4 k-points) to 1.9 min (bands at 41 k-points) on 16 vCPUs (AMD EPYC), summing to 3.6 min.", "Gaussian-process model of a hybrid's correction to the bands, 3 runs: 1 to 2 s each on 4 vCPUs (AMD EPYC), summing to 5 s.", "HSE06+SOC single point with band energies, 5 runs (42 atoms, 6 k-points, light settings): from 2.3 min (bands at 5 k-points) to 3.9 min (bands at 6 k-points) on 32 vCPUs (AMD EPYC), summing to 15 min.", "r²SCAN+SOC single point with band energies, 3 runs (42 atoms, 20 k-points): from 1.8 min (bands at 32 k-points) to 5.6 min (bands at 31 k-points) on 16 vCPUs (Intel Xeon), summing to 11 min.", "BoltzTraP2, band interpolation and Boltzmann transport, 3 runs (42 atoms, 45 bands): from 51 s (60 irreducible k-points) to 56 s (117 irreducible k-points) on 4 vCPUs (Intel Xeon), summing to 2.6 min.", "BoltzTraP2, band interpolation and search for valleys (42 atoms, 45 bands, 29 irreducible k-points): 2 s on 4 vCPUs (Intel Xeon).", "Together these used 12 vCPU-hours."]}}